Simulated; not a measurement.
{"formula": "K4U3PuO12", "space_group": "C2/m", "property": "electric field gradients and quadrupole couplings", "method": {"name": "r²SCAN+U (U = 1 eV on uranium and 1 eV on Pu)", "program": "dft", "known_error": "In our tests on 74 crystals, none a known magnet or with a U, 83 quadrupole couplings lay typically 10% from the measured ones, but small ones can be far off, and in four salts with nearly degenerate d orbitals Fe's Mössbauer splittings were mostly 1.6 to 3 times too large."}, "notes": ["The gradients are for atoms at rest. Vzz is the tensor's principal value of largest size. A coupling is the size of eQVzz/h, for the isotope's tabulated quadrupole moment Q (Stone, IAEA, INDC(NDS)-0833, 2021). A site's number counts its element's sites in the structure's order.", "Spin–orbit coupling is left out, which can move the gradients at and beside U and Pu. In our tests it moved some heavy elements' by next to nothing, and Bi's in Bi₂Se₃ by over half.", "The gradients are those of the magnetic state, whose order, uneven filling of the orbitals or slight distortion can give a site a gradient or an asymmetry that the structure's symmetry forbids. Where it makes a site's atoms differ, the largest is given. An NQR line leaves out the hyperfine field of that order, which would split it.", "The remaining notes are on the crystal's structure and ground state.", "The ground state's moments on uranium and plutonium are the spins alone, without the orbital moments that spin–orbit coupling brings. The real moments on uranium and plutonium, and their order, may be quite different, or they may vanish.", "In our tests on UO₂, CeO₂ and CeF₃, the gap in r²SCAN+U was about 1 to 3 eV too narrow (against the measured gaps in Chen and Kaltsoyannis, J. Phys. Chem. C 126, 11426, 2022; Lukens et al., Chemical Science, 2023; and Itoh et al., Journal of Luminescence, 2009).", "With spin–orbit coupling a gap in r²SCAN+U is usually too narrow, so it needn't be nearer the real one than the gap without.", "r²SCAN+U can choose the wrong magnetic order, or give one to a crystal that really has none.", "With a U, an order of the f orbitals can distort a crystal far more than it really does."], "caution": "Some of these results are doubtful; see the notes after them.", "values": {"sites": {"K1": {"Vzz_1e21_V_per_m2": 0.199, "asymmetry": 0.33, "Vzz_axis": "at 60° to its shortest bond (to O)", "isotope": "39K", "quadrupole_coupling_size_MHz": 0.29, "highest_NQR_line_MHz": 0.148}, "K2": {"Vzz_1e21_V_per_m2": 0.45, "asymmetry": 0.27, "Vzz_axis": "towards a neighbouring O", "isotope": "39K", "quadrupole_coupling_size_MHz": 0.651, "highest_NQR_line_MHz": 0.33}, "K3": {"Vzz_1e21_V_per_m2": 0.26, "asymmetry": 0.93, "Vzz_axis": "at 85° to its shortest bond (to O)", "isotope": "39K", "quadrupole_coupling_size_MHz": 0.386, "highest_NQR_line_MHz": 0.219}, "U1": {"Vzz_1e21_V_per_m2": null}, "U2": {"Vzz_1e21_V_per_m2": null}, "Pu": {"Vzz_1e21_V_per_m2": null}, "O1": {"Vzz_1e21_V_per_m2": 1.29, "asymmetry": 0.05, "isotope": "17O", "quadrupole_coupling_size_MHz": 0.798, "highest_NQR_line_MHz": 0.239}, "O2": {"Vzz_1e21_V_per_m2": 2.27, "asymmetry": 0.1, "isotope": "17O", "quadrupole_coupling_size_MHz": 1.41, "highest_NQR_line_MHz": 0.421}, "O3": {"Vzz_1e21_V_per_m2": 2.1, "asymmetry": 0.04, "isotope": "17O", "quadrupole_coupling_size_MHz": 1.3, "highest_NQR_line_MHz": 0.39}, "O4": {"Vzz_1e21_V_per_m2": 1.51, "asymmetry": 0.26, "isotope": "17O", "quadrupole_coupling_size_MHz": 0.933, "highest_NQR_line_MHz": 0.276}}}, "structure": {"cell": {"a": 8.623, "b": 12.175, "c": 7.458, "beta": 125.05}, "sites": [["K", "2a", 0, 0, 0], ["K", "2b", 0, 0.5, 0], ["K", "4f", 0.25, 0.25, 0.5], ["U", "2c", 0, 0, 0.5], ["U", "4e", 0.25, 0.25, 0], ["Pu", "2d", 0, 0.5, 0.5], ["O", "4g", 0, 0.2487, 0], ["O", "4i", 0.2337, 0, 0.4918], ["O", "8j", 0.1245, 0.1221, 0.7428], ["O", "8j", 0.1295, 0.3725, 0.7588]], "relaxed_in": "r²SCAN+U (U = 1 eV on uranium and 1 eV on Pu)", "starting_structure": "a calculated one from the Alexandria database"}, "ground_state": {"method": "r²SCAN+U", "program": "dft", "energy_above_hull_meV_per_atom": 26, "magnetic_order": "antiferromagnetic"}, "notes_on_the_results": {"notes": ["In 10²¹ V/m², Vzz comes out as +4.32 (asymmetry 0.34) at U1, +10.8 (asymmetry 0.39) at U2 and −25.5 (asymmetry 0.37) at Pu. That isn't given as a value, since the f shell may be partly filled, and this calculation can't be relied on for which of its orbitals are filled.", "Where the asymmetry is near 1, Vzz's sign and axis say little.", "The remaining notes are on the crystal's structure and ground state.", "The crystal's structure is within 0.1 Å of space group I4/mmm.", "The crystal's relaxation began in space group Im-3m with 20 atoms in the primitive cell, and didn't keep that symmetry.", "The electrons with a U may settle in several states, and this is the lowest that a search found in this cell.", "The ground state's band edges weren't searched for again with spin–orbit coupling, so its gap with that may be too wide."]}, "run_times": {"this_property": ["r²SCAN+U single point with electric field gradients (40 atoms, 54 k-points, spin-polarised): 79 s on 16 vCPUs (Intel Xeon)."]}}